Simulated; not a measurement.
{"step": "Al(hfac)(CH3)* → Al(CH3)* + hfac*", "abbreviations": {"hfac": "hexafluoroacetylacetonate, C5HO2F6"}, "face": "Ru(0001)", "about": "Part of a network of reactions for the thermal atomic layer deposition of Ru on itself. The slab was cut from the crystal at rev-vdW-DF2's lattice (a = 2.711, c = 4.276 Å), and is 6.4 Å thick, with its lowest 50% of atoms held. In rev-vdW-DF2's tests of this slab with Cl, CO and an adatom, a finer k-mesh than the energies' moved an energy of adsorption by up to 0.01 eV (0.5%), a wider cell (where the site was the same) by 0.01 eV (0.6%), and more held layers by 0.07 eV (3.3%), where the percentages are of those energies' mean size.", "method": "Plane-wave PAW DFT in our DFT code. rev-vdW-DF2 made the structures and vibrations, from starts that learned potentials proposed, and r²SCAN+rVV10, optB88-vdW and RPBE are single points on those structures. optB88-vdW is close kin to rev-vdW-DF2, so their agreement shows little, and RPBE has no dispersion, so it binds large fragments too weakly. A star marks what is adsorbed. Each fragment is alone in its cell on a clean face, where a film that grows is crowded and rough. Energies are electronic, with no zero-point energy unless they say so. The slab is Ru100, with its lowest 50 atoms held, in a cell of 1.59 nm² by 25 Å, with a dipole correction. Its k-mesh is 2×2 shifted for structures and 3×3 shifted for energies, which are extrapolated from a Gaussian smearing of 0.2 eV. Each energy had a search for lower electronic states. rev-vdW-DF2's also tested for a magnet, and the other methods have spin only where it found one. Wavenumbers are with the slab held still, so by the reduced mass the stretch of a bond to one of its atoms is too low, by up to about half where that atom is much the lighter. Reactants and products are each at their lowest found, and apart, from runs that aren't among those timed here. Atoms count as bonded within 1.22 times the sum of their covalent radii plus 0.1 Å, and hollows of different stacking aren't told apart.", "search": "The learned potential PET-MAD began 32 scans, and refined the lowest, which it also tried at 24 other places. Another learned potential climbed from 32 copies of the lowest tops. DFT tried 3 of the lowest paths, and a lower one may exist. Moves between sites and conformers are taken to be faster than the step. One calculator jumped between all these structures, which is the likely cause of any warning on its trajectory's energy.", "known_errors": ["Against 15 barriers of small molecules on Ru, Rh, Ir and NiAl, derived from measurements (three are those of functionals that match molecular beams, one of them RPBE), the mean absolute error was 0.41 eV (46% of the mean size) in rev-vdW-DF2, 0.50 (55%) in r²SCAN+rVV10, 0.35 (39%) in optB88-vdW and 0.16 (18%) in RPBE. On average rev-vdW-DF2 put the 7 from the gas 0.56 eV (77%) too low, the 5 splittings on the surface 0.29 eV (31%) too low and the 3 recombinations 0.28 eV (22%) too high. In rev-vdW-DF2, 29 differences between them of over 0.2 eV (0.87 on average) were 58% off, and 86% had the right sign. So rev-vdW-DF2 missed our pass mark (0.2 eV and 25%, with differences under 50% off and 85% right in sign). RPBE met it. Trends between faces are barely tested. No measured case had a halogen, a precursor or a large ligand, or was on Mo or a silicide.", "In all 26 whole reactions that were checked against tabulated enthalpies (of metal halides, carbonyls and RuO₄), all four methods put the way from the gaseous precursor to the film too far uphill, by a mean 1.6 to 1.9 eV a molecule (47% to 57% of the mean size). Their spread doesn't show this error, and how it's shared among the steps is unknown.", "A random 162 steps were searched again on PET-MAD alone, about three times as hard and from another seed. In rev-vdW-DF2 its top was over 0.1 eV lower (about 14% of a typical barrier) in 24, and that much higher in 11. Only 10 of the lower ones were converged saddles that lead to the products, and those were at most 0.5 eV lower.", "As a test of the program alone, VASP made r²SCAN+rVV10 single points on the same structures for 1099 steps of smaller fragments without spin. Its barriers differed from our DFT code's by a mean 0.004 eV (0.6% of their mean size), and by at most 0.03."], "outcome": "The top is a saddle that was converged on DFT's forces, with a negative curvature along its mode. DFT relaxations from its two sides gave the structures before and after it. Those could stop at 0.05 eV/Å, so either may be a shelf and no true minimum.", "top_above_the_reactants_eV": {"rev-vdW-DF2": 1.18, "r²SCAN+rVV10": 1.31, "optB88-vdW": 1.26, "RPBE": 1.2, "range": "0.13 eV, 11% of their mean size (0.13 eV without RPBE)"}, "reaction_energy_eV": {"rev-vdW-DF2": 1.01, "r²SCAN+rVV10": 1.08, "optB88-vdW": 1.12, "RPBE": 0.89, "range": "0.23 eV, 22% of their mean size (0.11 eV without RPBE)", "signs": "agree"}, "rates": {"about": "By transition-state theory, at kT/h over the highest in free energy of the top and the two sides, with no tunnelling, diffusion or count of equivalent paths. Where two fragments meet, a constant is per site, and is to be multiplied by both coverages. The adsorbate's atoms vibrate harmonically on a rigid slab, with imaginary modes and those under 50 cm⁻¹ raised to that, which understates the entropy of what is loosely bound.", "°C": [200, 300, 400], "forward": {"rev-vdW-DF2_zero_point_change_to_the_top_eV": -0.05, "rev-vdW-DF2_prefactor_over_the_top_at_300_°C_per_s": "2.3e+13", "log10_rate_constant_per_s": {"rev-vdW-DF2": [1.2, 3.4, 4.9], "r²SCAN+rVV10": [-0.2, 2.2, 3.9], "optB88-vdW": [0.4, 2.7, 4.3], "RPBE": [1.0, 3.2, 4.8], "range": [1.4, 1.2, 1.0], "range_without_RPBE": [1.4, 1.2, 1.0]}}, "backward": {"rev-vdW-DF2_zero_point_change_to_the_top_eV": -0.01, "rev-vdW-DF2_prefactor_over_the_top_at_300_°C_per_s": "2.4e+12", "log10_rate_constant_per_s": {"rev-vdW-DF2": [10.7, 11.0, 11.2], "r²SCAN+rVV10": [9.9, 10.4, 10.7], "optB88-vdW": [10.9, 11.2, 11.4], "RPBE": [9.2, 9.8, 10.2], "range": [1.7, 1.4, 1.2], "range_without_RPBE": [1.0, 0.8, 0.7]}}}, "in_rev-vdW-DF2": {"apart": {"Al(hfac)(CH3)*": "Al to 3 Ru; O to 1 Ru (×2); C to 1 Ru (×3)", "Al(CH3)*": "Al to 3 Ru", "hfac*": "O to 2 Ru (×2); C to 1 Ru (×2); C to 2 Ru"}, "along_the_path": {"before": {"eV_against_the_top_on_the_structures_mesh": -1.15, "parting_Al1–O11_Å": 1.86, "bonded": "Al to 3 Ru; O to 1 Ru (×2); C to 1 Ru (×3)"}, "top": {"eV_against_the_top_on_the_structures_mesh": 0.0, "parting_Al1–O11_Å": 2.82, "bonded": "Al to 3 Ru; O to 2 Ru (×2); C to 1 Ru (×2); C to 2 Ru"}, "after": {"eV_against_the_top_on_the_structures_mesh": -0.06, "parting_Al1–O11_Å": 3.65, "bonded": "Al to 3 Ru; O to 2 Ru (×2); C to 1 Ru (×2); C to 2 Ru"}}, "at_the_top": {"bonds_to_the_slab_Å": {"Al1–Ru(s)": [2.52, 2.52, 2.87], "O6–Ru(s)": [2.18, 2.2], "C7–Ru(s)": [2.13], "C8–Ru(s)": [2.48, 2.49], "C10–Ru(s)": [2.13], "O11–Ru(s)": [2.19, 2.2]}, "own_bonds_Å": {"Al1–C2": 1.95, "O6–C7": 1.4, "C7–C8": 1.46, "C8–C10": 1.46, "C10–O11": 1.4, "C10–C12": 1.52, "C12–F13": 1.36, "C12–F14": 1.36, "C12–F15": 1.35, "C7–C16": 1.52, "C16–F17": 1.36, "C16–F18": 1.36, "C16–F19": 1.35}, "bader_charge_e": -0.36, "bader_charges_e": {"Al1": 1.8, "C2": -0.73, "O6": -0.99, "C7": 0.42, "C8": -0.12, "C10": 0.42, "O11": -0.99, "C12": 1.73, "F13": -0.61, "F14": -0.64, "F15": -0.64, "C16": 1.73, "F17": -0.61, "F18": -0.64, "F19": -0.64}, "work_function_eV": {"clean": 5.29, "with_it": 5.25}, "d_band_centre_of_the_bonded_atoms_when_clean_eV": -1.46, "largest_move_of_a_slab_atom_Å": 0.15, "wavenumbers_cm-1": "34i 46 51 55 58 60 63 71 87 99 124 128 165 196 228 232 233 275 322 340 348 367 375 440 447 490 513 545 557 607 634 645 646 646 683 739 756 774 873 954 970 1042 1048 1082 1083 1155 1157 1163 1211 1217 1381 1388 1394 2942 3027 3028 3084", "structure_Å": "Al1 0.00 0.00 2.06; C2 -0.11 -0.08 4.00; H3 0.10 -1.10 4.35; H4 0.61 0.61 4.46; H5 -1.12 0.20 4.33; O6 -2.81 0.01 1.79; C7 -3.95 -0.76 2.01; C8 -3.83 -2.21 2.11; H9 -4.67 -2.70 2.61; C10 -2.63 -3.03 2.02; O11 -1.39 -2.44 1.80; C12 -2.54 -4.14 3.06; F13 -2.12 -3.63 4.25; F14 -1.64 -5.11 2.72; F15 -3.73 -4.75 3.28; C16 -4.85 -0.13 3.06; F17 -4.21 -0.03 4.25; F18 -5.24 1.13 2.73; F19 -5.98 -0.85 3.28; Ru(s) -0.51 1.34 -0.01; Ru(s) 0.91 -1.11 -0.01; Ru(s) -1.84 -1.06 0.13; Ru(s) -3.22 1.24 0.03; Ru(s) -4.66 -1.11 0.04; Ru(s) -3.29 -3.48 0.04; Ru(s) -0.53 -3.40 0.03"}}, "notes": ["Whatever has over nine atoms other than H is in a wider cell than the rest. Each energy is taken against its own cell's clean slab."], "run_times": ["a search for a fragment's poses with the learned potential PET-MAD (119 atoms): 867 s on 16 vCPUs (AMD EPYC).", "a search for a step's saddles with the learned potential PET-MAD (119 atoms): 1,360 s on 16 vCPUs (AMD EPYC).", "rev-vdW-DF2 search for a saddle and its ends in our DFT code, with the learned potential PET-MAD choosing the steps, 2 runs (119 atoms): 1,521 to 2,181 s each on 16 vCPUs (Intel Xeon).", "rev-vdW-DF2 relaxation of a slab in our DFT code (100 atoms): 82 s on 16 vCPUs (AMD EPYC).", "rev-vdW-DF2 single point on a slab in our DFT code, with a search for lower electronic states, 2 runs (100 atoms): 47 to 779 s each on 16 vCPUs (AMD EPYC).", "r²SCAN+rVV10 single point on a slab in our DFT code, with a search for lower electronic states, 2 runs (100 to 119 atoms): 266 to 1,020 s each on 16 vCPUs (AMD EPYC, Intel Xeon).", "optB88-vdW single point on a slab in our DFT code, with a search for lower electronic states, 2 runs (100 to 119 atoms): 78 to 163 s each on 16 vCPUs (AMD EPYC, Intel Xeon).", "RPBE single point on a slab in our DFT code, with a search for lower electronic states, 2 runs (100 to 119 atoms): 54 to 106 s each on 16 vCPUs (AMD EPYC).", "searches for saddles and their ends with a learned potential, and not DFT (119 atoms): 25 s on one shared H100.", "a run of our DFT code that needed more memory (119 atoms): 2,118 s on 16 vCPUs (Intel Xeon).", "rev-vdW-DF2 single point on a slab in our DFT code, with a search for lower electronic states (119 atoms): 363 s on 32 vCPUs (AMD EPYC).", "rev-vdW-DF2 force constants of an adsorbate by finite differences in our DFT code, 4 runs (119 atoms): 1,285 to 3,581 s each on 16 vCPUs (AMD EPYC, Intel Xeon)."]}